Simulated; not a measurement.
{"formula": "Sc3Zn7Ga4", "space_group": "C2/m", "property": "optical response and colour of a metal", "method": {"name": "r²SCAN", "program": "dft", "known_error": "In our tests on 21 metals, its reflectance near 633 nm missed the measured one by 4 percentage points in the median, but by 19 to 28 in copper, TiN and AuAl₂, and in an earlier test by 38 in VN."}, "notes": ["The spectrum is that of independent particles, without local fields or spin–orbit coupling. The free electrons' damping isn't calculated, but taken as 0.1 eV. The transitions between bands are smeared by 0.1 eV, and their lifetimes, which would smooth peaks and dips, are left out.", "A reflectance is a flat surface's at normal incidence, and the colour is that of its mirror reflection in daylight. They and ε are means over polarisations. The film is free-standing and has that mean ε, and the sunlight is AM1.5G. The sphere is far smaller than the wavelength, and a value for a range is a mean over photon energy. The dip is the lowest clear local minimum from 390 to 750 nm, and its place is only rough.", "The lowest plasmon is taken as the first energy at which ε₁ rises through zero with an ε₂ under 2, or under 5 if that zero is sharp. The strongest peak of energy loss can lie far higher. Over 8 eV ε₁ often grazes zero, so the plasmon can be many eV wide, and another zero could have counted. Its energy hasn't been tested against measurement."], "values": {"unscreened_plasma_energy_of_free_electrons_eV": 3.5, "least_unscreened_plasma_energy_over_polarisations_eV": 2.92, "polarisation_of_plasmon_and_onset": "in the direction in which the crystal conducts best", "lowest_plasmon_eV": 13.89, "interband_onset_eV": null, "reflectance_percent": {"450 nm": 56, "550 nm": 58, "633 nm": 58, "650 nm": 59}, "permittivity_at_633_nm": {"ε1": 0.05, "ε2": 26}, "dip_in_reflectance": {"wavelength_nm": 400, "reflectance_percent": 54}, "interband_ε2": {"0.5 eV": 54, "0.75 eV": 43, "1 eV": 40, "1.25 eV": 42, "1.5 eV": 34, "2 eV": 25, "3 eV": 18, "5 eV": 9.0}, "colour_CIELAB": {"L*": 81, "a*": 0, "b*": 1, "C*": 1}, "sunlight_absorbed_by_an_opaque_piece_percent": 40, "daylight_through_a_10_nm_film_percent": 18, "width_of_hyperbolic_range_eV": 0.0, "absorption_of_a_small_sphere_in_water_um2_per_um3": {"400 to 700 nm": 12, "700 to 1350 nm": 3.9}, "mean_interband_ε2_from_800_to_2500_nm": 41}, "structure": {"cell": {"a": 15.128, "b": 4.079, "c": 9.305, "beta": 127.6}, "sites": [["Sc", "2a", 0, 0, 0], ["Sc", "4i", 0.2956, 0, 0.2936], ["Zn", "2c", 0, 0, 0.5], ["Zn", "4i", 0.1469, 0, 0.4293], ["Zn", "4i", 0.3489, 0, 0.9842], ["Zn", "4i", 0.497, 0, 0.6763], ["Ga", "4i", 0.1417, 0, 0.8571], ["Ga", "4i", 0.3499, 0, 0.7248]], "relaxed_in": "r²SCAN", "starting_structure": "a guess, made by putting other elements into another crystal's structure, and relaxing or resizing it with learned potentials"}, "ground_state": {"method": "r²SCAN", "program": "dft", "energy_above_hull_meV_per_atom": 7, "magnetic_order": "none"}, "notes_on_the_results": {"notes": ["The free electrons' plasma energy is 3.50 eV (4.2 along b, 3.3 at 8° from c and 2.9 nearly perpendicular to the bc plane). The plasmon is given for light polarised in the direction in which the crystal conducts best. That polarisation's ε₁ first rises through zero at 0.98 eV, but with an ε₂ of 25 that is too damped to count as a plasmon. The lowest zero that is sharp, or has little loss, is the plasmon at 13.89 eV.", "For light polarised in the direction in which the crystal conducts best, the ε₂ of the transitions between bands is already over 1 at 0.3 eV, the lowest energy that is looked at, so no onset is given. A clear window, in which it stays under 1 just above the plasmon, is looked for only where the plasmon lies under 5 eV.", "At 633 nm, by axis, ε is −4.5 + 24i at 27° from c, 1.1 + 26i at 10° from a and 3.5 + 26i along b. Depending on the polarisation, the reflectance runs from 56 to 60%, a contrast of 4 points.", "The absorption of a small sphere of it in water has no strong, clear peak between 0.5 and 5 eV, but rises to 52 μm² per μm³ by 5 eV. The sphere's plasmon needs ε₁ near −3.5 and a small ε₂.", "From 1.26 eV to 2.23 eV, ε₁ is negative for one polarisation and positive for another, and that is the widest of several such stretches. But to count as hyperbolic it has to be larger in size than ε₂ in both, and no such range is 0.05 eV wide. Within that stretch it comes nearest at 1.63 eV, where ε is −6.5 + 36i along c and 5.1 + 29i along b."]}, "run_times": {"this_property": ["r²SCAN single point with independent-particle optics (14 atoms, 288 k-points, 170 bands, k·p interpolation between the k-points): 78 s on 16 vCPUs (AMD EPYC)."]}}